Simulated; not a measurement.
{"formula": "SmP3O9", "space_group": "C222_1", "property": "orbital make-up of the electronic states", "method": {"name": "r²SCAN, with Löwdin's projections of the states", "program": "our DFT code", "known_error": "In our tests on 61 crystals, our DFT code and VASP agreed within 0.05 eV on a centre and 1 point on a share nine times in ten, but another choice of orbitals often changes a share by 10 to 60% of itself, and typically moves a centre by 0.1 eV, or by 0.3 for an early metal's d and 0.7 for a metal's p."}, "notes": ["Our DFT code projects the states on free atoms' orbitals, made orthogonal by Löwdin's method, and our own script averages over energy, so counts and shares are approximate.", "A shell's centre is the mean energy of the middle 80% of its filled states, over all its element's atoms, and its marks are the means around their 10% and 90% points. Its count includes its share of the bonds, so a formally empty shell has one too.", "Energies are from the valence-band top, and states are counted down to −12 eV. A shell may have gaps between its marks, so its centre is a mean and needn't be a level. Weight in a distant band can pull a mark far out, and the centre too.", "The shares of the highest filled and the lowest empty state are means over any states that are degenerate with them. Those within 0.3 eV can differ, since a flatter band nearby can outweigh that state.", "The d shell of Sm is wide enough to take in part of the neighbours' states, so its weight in the filled states can be too high.", "The remaining notes are on the crystal's structure and ground state.", "Sm is calculated as trivalent, with its 4f electrons held in the core, so their moment and levels are left out. Its PAW file is pslibrary's, regenerated with an added f projector that was set by agreement with VASP.", "Sm's empty 4f level may really lie below the conduction band, and narrow the gap.", "The gap in r²SCAN is usually too narrow, unless a real 4f level lies inside it."], "caution": "Some of these results are doubtful; see the notes after them.", "values": {"filled_shells": {"Sm 5d": {"electrons_per_atom": 1.1, "centre_eV": -3.74, "lower_mark_eV": -6.1, "upper_mark_eV": -1.4}, "P 3p": {"electrons_per_atom": 1.1, "centre_eV": -5.9, "lower_mark_eV": -10.3, "upper_mark_eV": -2.0}, "O 2p": {"electrons_per_atom": 5.0, "centre_eV": -3.02, "lower_mark_eV": -7.3, "upper_mark_eV": -0.7}}, "shares_within_0.3_eV_of_the_valence_band_top_percent": {"O 2p": 97, "P 3p": 1, "the rest": 2}, "shares_within_0.3_eV_of_the_conduction_band_bottom_percent": {"Sm 5d": 49, "P 3p": 7, "O 2p": 4, "the rest": 41}, "shares_of_the_highest_filled_state_percent": {"O 2p": 97, "P 3p": 1, "the rest": 2}, "shares_of_the_lowest_empty_state_percent": {"O 2p": 3, "Sm 5d": 2, "P 3p": 1, "the rest": 94}}, "structure": {"cell": {"a": 8.483, "b": 11.118, "c": 7.249}, "sites": [["Sm", "4a", 0.1226, 0, 0], ["P", "4a", 0.7491, 0, 0], ["P", "8c", 0.0117, 0.3246, 0.545], ["O", "4b", 0, 0.6243, 0.25], ["O", "8c", 0.0183, 0.1937, 0.9618], ["O", "8c", 0.1379, 0.3906, 0.0462], ["O", "8c", 0.152, 0.0205, 0.3306], ["O", "8c", 0.158, 0.3733, 0.462]], "relaxed_in": "r²SCAN", "starting_structure": "a calculated one from the Materials Project"}, "ground_state": {"method": "r²SCAN", "program": "our DFT code", "energy_above_hull_meV_per_atom": 0, "magnetic_order_without_4f_moments": "none"}, "notes_on_the_results": {"notes": ["What a shell has below the lowest energy that is counted, as in the 2s bands of N, O and F, is left out, so its count can be short. That limit may run through a band here, so the marks and centres of P 3p may depend on it.", "The rest of the states lies in shells that aren't named, such as most elements' outer s, or in no orbital, as between the atoms. At the conduction-band bottom it is so large that the named shells are a poor description. Most metals' empty p shells aren't projected on, so their neighbours' counts and shares take in part of that weight.", "The remaining notes are on the crystal's structure and ground state.", "Learned potentials relaxed some other structures of this formula and put them higher, and DFT didn't calculate them, so one may still be lower."]}, "run_times": {"this_property": ["Our DFT code, r²SCAN single point with density of states (26 atoms, 4×4×4 k-mesh, 648-point k-mesh for the density of states): 1.8 min on 16 vCPUs (Intel Xeon)."]}}